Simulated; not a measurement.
{"subject": "Segregation of Ti to the coincidence interface of Cu(111) with bcc Ta(110)", "series": ["Guests at the coincidence interface of Cu(111) with bcc Ta(110), in which the guest changes", "Ti at the interfaces of Cu (fcc), in which the other material or the faces that meet changes"], "method": "Plane-wave PAW r²SCAN, at a cutoff of 450 eV, with no spin–orbit coupling, zero-point energy or entropy. The periodic cell has 138 sites and one guest for every 0.78 nm² of the interface, 8.8 Å from its images. Its size is fixed, and its second interface, whose atoms are held, is 14.7 Å away across the Cu. The learned potential PET-MAD proposed forms at the interface from 43 starts. r²SCAN relaxed 7 of those forms, mostly the likeliest to be lowest. The perfect crystal, in a cell of 108 sites, was searched likewise. The starts had the guest both on sites and in holes, and an atom that it replaces goes to the perfect crystal. A guest beside a vacancy wasn't tried, and a large one may lie lower there. Nor was it tried on the sites of the Ta or inside that, where it may lie lower. Relaxations ran to 0.015 eV/Å, looser than the program's default, on 5 k-points with a Gaussian smearing of 0.25 eV. Each energy is a single point on 31 k-points, at a smearing of 0.15 eV, with a search for lower electronic states, extrapolated to no smearing. In those the program solves a few k-points and interpolates to the rest, which isn't its default, and the search's trials take a coarser mesh. The other cells' meshes are about as dense. The other methods are such single points on r²SCAN's lowest structures, scaled to their own volume of Cu: PBEsol (360 eV, lengths × 0.9964) and RPBE (360 eV, lengths × 1.0269). Neighbours are an element's atoms up to 1.25 times as far as its nearest. A segregation energy is a form's energy less that of the guest's lowest form in the perfect crystal, so a negative one means that the interface binds it. Whether the guest would dissolve or precipitate isn't tested.", "known_errors": "In our tests on 6 cases at interfaces, twice the area moved the lowest segregation energy by 0.04 eV on average (8% of the mean size, and at most 0.11 eV), and the change in the work of separation by 0.07 eV on average (8% of the mean size, and at most 0.18 eV). Harder searches on other potentials found a form over 0.05 eV lower, in the bulk or at the interface, in none of 20 random cases, and on the faces in 4 of 20. None of those tests had a compound wire or SiO2. ", "lab_check": "Too few measurements could be compared to pass or fail our segregation energies at interfaces. Against the only one, a loosely measured enthalpy at Al's interface with Al₂O₃, r²SCAN bound the guest too weakly, by 57% of the measured size.", "clean_interface": {"method": "r²SCAN", "surface_cells_of_wire_and_partner": [14, 10], "angle_between_their_shortest_lattice_vectors_deg": 10.2, "wire_strain_percent": 0, "partner_principal_strains_percent": [3.1, -2.7], "wire_thickness_A": 14.7, "partner_thickness_A": 9.2, "wire_atoms_in_a_full_layer": 14, "wire_atoms_added_at_the_interface": 0, "wires_outer_layers": [{"atoms": 14, "spacing_from_the_partners_first_layer_A": 2.31}], "pairs_across_the_interface": {"Cu-Ta": {"shortest_A": 2.53, "within_3.62_A": {"pairs_per_nm2": 58.1, "mean_A": 2.99}}}, "work_of_separation_J_m2": 3.49, "work_of_parting_one_layer_within_the_wire_J_m2": 3.08, "found_by": "learned potentials' searches over translations and the number of the wire's atoms, with the lowest forms relaxed in r²SCAN. The orientation and termination were chosen, and the interface was kept sharp."}, "in_the_perfect_crystal": [{"form": "in place of Cu", "r²SCAN": {"site_without_the_guest": {"neighbours": "12 Cu at a mean 2.53 Å", "Voronoi_volume_A3": 11.4}, "guest_to_neighbours_A": {"Cu": [2.57, 2.57, 2.57, 2.57, 2.57, 2.57, 2.57, 2.57, 2.57, 2.57, 2.57, 2.57]}, "guest_Voronoi_volume_A3": 12.0, "largest_move_of_the_host_A": 0.04, "guest_Bader_charge_e": 1.39, "guest_Hirshfeld_moment_muB": 0.0}, "PBEsol": {"guest_Hirshfeld_moment_muB": 0.0}, "RPBE": {"guest_Hirshfeld_moment_muB": 0.0}}], "at_the_interface": [{"form": "in place of Cu, 1.0 Å from the plane", "such_places_per_nm2": 1.29, "r²SCAN": {"site_without_the_guest": {"neighbours": "9 Cu at a mean 2.60 Å and 4 Ta at a mean 2.97 Å", "Voronoi_volume_A3": 13.2}, "guest_to_neighbours_A": {"Cu": [2.54, 2.55, 2.57, 2.57, 2.6, 2.63, 2.71, 2.72, 2.73], "Ta": [2.66, 3.09, 3.14, 3.27]}, "guest_Voronoi_volume_A3": 13.8, "largest_move_of_the_host_A": 0.11, "guest_Bader_charge_e": 1.26, "guest_Hirshfeld_moment_muB": 0.0, "segregation_energy_eV": -0.33}, "PBEsol": {"guest_Hirshfeld_moment_muB": 0.0}, "RPBE": {"guest_Hirshfeld_moment_muB": 0.0}}, {"form": "in place of Cu, 1.0 Å from the plane (the roomiest site)", "such_places_per_nm2": 1.29, "r²SCAN": {"site_without_the_guest": {"neighbours": "9 Cu at a mean 2.60 Å and 4 Ta at a mean 2.98 Å", "Voronoi_volume_A3": 13.2}, "guest_to_neighbours_A": {"Cu": [2.54, 2.55, 2.56, 2.57, 2.61, 2.66, 2.67, 2.68, 2.73], "Ta": [2.68, 3.07, 3.12, 3.29]}, "guest_Voronoi_volume_A3": 13.7, "largest_move_of_the_host_A": 0.09, "guest_Bader_charge_e": 1.26, "guest_Hirshfeld_moment_muB": 0.0, "segregation_energy_eV": -0.31}}, {"form": "in place of Cu, 1.0 Å from the plane", "such_places_per_nm2": 1.29, "r²SCAN": {"site_without_the_guest": {"neighbours": "9 Cu at a mean 2.58 Å and 3 Ta at a mean 2.84 Å", "Voronoi_volume_A3": 12.9}, "guest_to_neighbours_A": {"Cu": [2.53, 2.54, 2.55, 2.56, 2.57, 2.61, 2.68, 2.75, 2.76], "Ta": [2.71, 2.95, 3.12]}, "guest_Voronoi_volume_A3": 13.6, "largest_move_of_the_host_A": 0.17, "guest_Bader_charge_e": 1.25, "guest_Hirshfeld_moment_muB": 0.0, "segregation_energy_eV": -0.29}}, {"form": "in place of Cu, 1.0 Å from the plane", "such_places_per_nm2": 1.29, "r²SCAN": {"site_without_the_guest": {"neighbours": "9 Cu at a mean 2.58 Å and 3 Ta at a mean 2.84 Å", "Voronoi_volume_A3": 13.0}, "guest_to_neighbours_A": {"Cu": [2.54, 2.54, 2.54, 2.57, 2.57, 2.64, 2.64, 2.73, 2.76], "Ta": [2.72, 2.93, 3.11]}, "guest_Voronoi_volume_A3": 13.6, "largest_move_of_the_host_A": 0.14, "guest_Bader_charge_e": 1.24, "guest_Hirshfeld_moment_muB": 0.0, "segregation_energy_eV": -0.28}}, {"form": "in place of Cu, 3.1 Å from the plane", "such_places_per_nm2": 1.29, "r²SCAN": {"site_without_the_guest": {"neighbours": "12 Cu at a mean 2.56 Å", "Voronoi_volume_A3": 11.8}, "guest_to_neighbours_A": {"Cu": [2.54, 2.54, 2.55, 2.57, 2.57, 2.58, 2.59, 2.63, 2.64, 2.65, 2.66, 2.67]}, "guest_Voronoi_volume_A3": 12.4, "largest_move_of_the_host_A": 0.07, "guest_Bader_charge_e": 1.37, "guest_Hirshfeld_moment_muB": 0.0, "segregation_energy_eV": -0.26}}, {"form": "in place of Cu, 3.2 Å from the plane", "such_places_per_nm2": 1.29, "r²SCAN": {"site_without_the_guest": {"neighbours": "12 Cu at a mean 2.56 Å", "Voronoi_volume_A3": 11.8}, "guest_to_neighbours_A": {"Cu": [2.55, 2.55, 2.56, 2.57, 2.57, 2.58, 2.59, 2.62, 2.63, 2.64, 2.68, 2.69]}, "guest_Voronoi_volume_A3": 12.4, "largest_move_of_the_host_A": 0.16, "guest_Bader_charge_e": 1.38, "guest_Hirshfeld_moment_muB": 0.0, "segregation_energy_eV": -0.24}}, {"form": "in place of Cu, 3.4 Å from the plane (the tightest site)", "such_places_per_nm2": 1.29, "r²SCAN": {"site_without_the_guest": {"neighbours": "12 Cu at a mean 2.52 Å", "Voronoi_volume_A3": 11.2}, "guest_to_neighbours_A": {"Cu": [2.51, 2.54, 2.54, 2.54, 2.55, 2.56, 2.56, 2.57, 2.57, 2.57, 2.59, 2.61]}, "guest_Voronoi_volume_A3": 11.9, "largest_move_of_the_host_A": 0.2, "guest_Bader_charge_e": 1.37, "guest_Hirshfeld_moment_muB": 0.0, "segregation_energy_eV": -0.05}}], "lowest_form": {"segregation_energy_eV": {"r²SCAN": -0.33, "PBEsol": -0.31, "RPBE": -0.36}, "agreement": "The methods agree on the sign. In r²SCAN, PBEsol and RPBE the interface binds the guest. They span 0.05 eV, or 14% of the largest."}, "cohesion": {"method": "The cell is parted between its two materials by 13 Å of vacuum, with a dipole correction, and relaxed. The change in the work of separation is the guest's energy on the faces less that in its lowest form at the interface (Rice and Wang's measure), so a positive one strengthens it and a negative one embrittles it. This is ideal brittle parting, with no plasticity, and it matters only as far as the guest gathers there. r²SCAN relaxed 3 of the potential's forms on the faces. The two materials stay joined at the cell's second interface.", "lab_check": "This sort missed its lab check, of the sign of a guest's effect on adhesion. With the guest in the lowest form that counted on either face, r²SCAN (in some cases r²SCAN+rVV10) had the right sign in 12 of 13 cases where it lowers a measured adhesion, and in 6 of 11 where it raises one (3 of 11 before we found values on oxides' faces unsound, and stopped counting them). With the guest kept on the wire's face those were 9 of 13 and 9 of 11. Most of the measurements are loose, and a bare face can be far more reactive than a real one.", "doubts": ["Some of these results are doubtful; see the notes after them."], "with_the_guest_on_the_face_of_the_wire": {"form": "in place of Cu, 1.9 Å beneath the outermost plane of the face of Cu", "r²SCAN": {"site_without_the_guest": {"neighbours": "12 Cu at a mean 2.52 Å", "Voronoi_volume_A3": 11.3}, "guest_to_neighbours_A": {"Cu": [2.52, 2.53, 2.53, 2.56, 2.56, 2.56, 2.57, 2.57, 2.57, 2.63, 2.63, 2.64]}, "guest_Voronoi_volume_A3": 12.0, "largest_move_of_the_host_A": 0.15, "guest_Bader_charge_e": 1.39, "guest_Hirshfeld_moment_muB": 0.0, "change_in_work_function_eV": -0.02, "segregation_energy_eV": -0.11}, "PBEsol": {"guest_Hirshfeld_moment_muB": 0.0}, "RPBE": {"guest_Hirshfeld_moment_muB": 0.0}, "change_in_work_of_separation_eV_per_guest": {"r²SCAN": 0.22, "PBEsol": 0.2, "RPBE": 0.25}, "at_this_coverage": {"r²SCAN": {"J_m2": 0.05, "percent_of_the_clean_work": 1.3}}, "agreement": "The methods agree on the sign. In r²SCAN, PBEsol and RPBE it raises the work of separation of the interface. They span 0.05 eV, or 20% of the largest."}, "with_the_guest_on_the_face_of_the_other_material": {"form": "added, 2.0 Å beyond the outermost plane of the face of Ta", "r²SCAN": {"guest_to_neighbours_A": {"Ta": [2.66, 2.66, 2.99, 2.99]}, "largest_move_of_the_host_A": 0.06, "guest_Bader_charge_e": 0.52, "guest_Hirshfeld_moment_muB": 1.69, "change_in_work_function_eV": -0.93, "segregation_energy_eV": 0.33}, "PBEsol": {"guest_Hirshfeld_moment_muB": 1.15}, "RPBE": {"guest_Hirshfeld_moment_muB": 1.48}, "change_in_work_of_separation_eV_per_guest": {"r²SCAN": 0.67, "PBEsol": 1.01}, "at_this_coverage": {"r²SCAN": {"J_m2": 0.14, "percent_of_the_clean_work": 4.0}}}, "notes_on_the_results": {"doubts": ["The clean Cu parts more easily within itself, so this isn't where the joint would break, and its own atoms may also gain by staying on the other face."]}}, "structure": {"about": "The lowest form at the interface, relaxed in r²SCAN, in Å, from the guest outwards. The interface is normal to z.", "cell": [[7.585, 4.379, 0.0], [-2.528, 8.758, 0.0], [0.913, 1.747, 23.986]], "atoms": "Ti 0.00 0.00 0.00; Cu 1.29 2.19 0.05; Cu -1.20 -2.25 -0.03; Cu 1.21 0.65 -2.17; Cu 2.56 -0.20 -0.15; Cu -1.60 2.05 0.05; Cu -1.41 0.61 -2.13; Ta -1.22 -0.30 2.35; Cu 1.25 -2.38 -0.34; Cu -0.08 -1.54 -2.23; Cu -2.72 -0.20 0.06; Ta 2.01 0.61 2.26; Ta 1.04 -2.03 2.16; Ta -0.21 2.34 2.27; Cu -0.12 2.75 -2.07; Cu -2.61 -1.56 -2.10; Cu 2.46 -1.55 -2.29; Cu -0.22 4.17 -0.02; Cu 3.73 1.99 -0.03; Cu 2.44 2.83 -2.10; Ta -2.29 -2.93 2.22; Cu 3.65 -2.34 -0.12; Cu 3.71 0.65 -2.21; Ta -3.48 1.43 2.23; Cu -0.13 1.35 -4.20; Cu -0.11 -4.43 -0.34; Cu -2.64 2.79 -2.23; Cu -3.90 0.63 -2.13; Cu 1.16 -0.82 -4.28; Cu -1.39 -0.83 -4.23; Cu -1.37 -3.70 -2.27; Cu -4.01 2.21 -0.16; Cu 1.19 -3.79 -2.33; Ta 0.42 0.14 4.58; Ta 3.06 3.22 2.27; Ta 4.33 -1.17 2.20; Cu 2.40 4.39 -0.02; Cu 2.42 1.38 -4.24; Cu -2.53 -4.41 -0.13; Ta 0.01 -4.70 2.17; Ta -0.59 -2.51 4.51; Cu -2.65 1.35 -4.25; Cu -0.09 -3.01 -4.31; Ta -1.86 1.91 4.57; Ta -2.86 -0.73 4.56; Ta 2.69 -1.61 4.50; Ta 0.84 4.97 2.24; Ta 1.42 2.78 4.57; Cu 1.13 4.98 -2.16; Cu 1.14 3.53 -4.19; Cu -1.36 3.52 -4.29; Cu 3.70 -0.81 -4.31; Cu -3.91 -0.83 -4.19; Cu 2.45 -3.02 -4.31; Cu -2.64 -3.00 -4.27; Ta 3.69 1.02 4.52; Cu -0.13 -0.10 -6.29; Ta -0.85 4.53 4.50; Cu 1.13 2.09 -6.27; Cu 2.42 -0.09 -6.32; Cu -1.38 2.08 -6.32; Cu -2.66 -0.10 -6.28; Cu 1.17 -2.28 -6.34; Cu -2.65 -5.91 -2.23; Cu -1.38 -2.29 -6.32; Cu -1.36 -5.20 -4.28; Ta -1.23 -0.29 6.88; Ta -1.61 -5.12 4.49; Ta 2.06 0.58 6.85; Ta 1.05 -2.05 6.82; Ta -0.22 2.34 6.89; Ta 2.45 5.40 4.53; Cu 2.42 5.74 -4.23; Cu -0.10 4.28 -6.34; Cu 3.71 -2.28 -6.36; Cu -3.90 2.11 -6.33; Cu -3.92 -2.28 -6.29; Ta -2.24 -2.92 6.83; Cu -0.09 -4.47 -6.36; Ta -3.50 1.45 6.87; Cu 2.40 4.29 -6.27; Ta 4.34 -1.17 6.81; Cu -2.62 -4.47 -6.35; Ta 3.08 3.20 6.89; Ta 0.03 -4.68 6.81; Cu 1.12 0.62 -8.32; Ta 0.80 4.96 6.84; Cu -1.40 0.63 -8.35; Cu -0.11 -1.57 -8.36; Cu -0.12 2.83 -8.39; Cu 2.43 -1.56 -8.40; Cu -2.66 -1.57 -8.33; Cu 2.38 2.83 -8.31; Cu 3.68 0.62 -8.36; Ta 0.44 0.13 9.14; Cu -3.92 0.66 -8.34; Cu -2.64 2.84 -8.41; Cu 1.17 -3.74 -8.43; Cu -1.36 -3.74 -8.42; Ta -0.58 -2.49 9.09; Ta -1.87 1.93 9.19; Ta 2.70 -1.61 9.11; Ta -2.84 -0.75 9.20; Ta 1.42 2.76 9.17; Cu 1.16 5.03 -8.42; Ta 3.72 0.99 9.14; Ta -0.86 4.56 9.12; Cu -0.11 1.34 -10.40; Cu -1.38 -0.88 -10.36; Cu 1.13 -0.84 -10.40; Ta -1.63 -5.11 9.09; Cu -2.62 -5.91 -8.45; Cu 2.37 1.36 -10.32; Cu -2.65 1.39 -10.41; Ta 2.41 5.39 9.13; Cu -0.12 -3.01 -10.51; Cu -3.94 -0.80 -10.31; Cu 1.17 3.58 -10.46; Cu 3.65 -0.83 -10.50; Cu -1.38 3.56 -10.49; Cu -2.66 -3.05 -10.41; Cu 2.40 -3.02 -10.52; Cu -0.64 -0.64 11.40; Cu 2.02 -0.43 11.41; Cu 0.71 1.59 11.50; Cu 0.90 -2.63 11.33; Cu -5.16 1.41 -10.54; Cu -1.93 -2.81 11.31; Cu -1.38 -5.17 -10.57; Cu -1.72 1.59 11.70; Cu 3.19 1.76 11.55; Cu -0.38 3.73 11.52; Cu -3.09 -0.49 11.71; Cu 4.49 -0.62 11.33; Cu -4.11 1.75 11.39; Cu -2.81 3.93 11.31; Cu 2.09 3.90 11.49; Cu 0.83 5.94 11.39"}, "run_times": ["relaxations with the learned potential PET-MAD, which propose the guest's sites, 3 runs (108 to 138 atoms): 96 to 127 s each on 16 vCPUs (AMD EPYC, Intel Xeon).", "r²SCAN relaxation, 6 runs (108 to 138 atoms): 95 to 479 s each on 8 vCPUs (AMD EPYC, Intel Xeon).", "r²SCAN single point, with a search for lower electronic states, in the DFT code, 2 runs (108 atoms): 354 to 633 s each on 16 vCPUs (AMD EPYC).", "PBEsol stresses of the perfect crystal, for its lattice, in the DFT code (1 atoms): 4 s on 16 vCPUs (AMD EPYC).", "PBEsol single point, with a search for lower electronic states, in the DFT code, 2 runs (108 atoms): 319 to 601 s each on 8 vCPUs (AMD EPYC).", "RPBE stresses of the perfect crystal, for its lattice, in the DFT code (1 atoms): 5 s on 16 vCPUs (AMD EPYC).", "RPBE single point, with a search for lower electronic states, in the DFT code, 2 runs (108 atoms): 466 to 1,300 s each on 8 vCPUs (AMD EPYC).", "r²SCAN relaxation, 7 runs (138 atoms): 546 to 1,033 s each on 16 vCPUs (AMD EPYC).", "r²SCAN single point, with a search for lower electronic states, in the DFT code, 6 runs (138 to 139 atoms): 38 to 70 s each on one H200.", "r²SCAN single point, with a search for lower electronic states, in the DFT code, 5 runs (138 atoms): 580 to 789 s each on 32 vCPUs (AMD EPYC, Intel Xeon).", "PBEsol single point, with a search for lower electronic states, in the DFT code, 4 runs (138 to 139 atoms): 33 to 40 s each on one H200.", "PBEsol single point, with a search for lower electronic states, in the DFT code, 2 runs (138 atoms): 29 to 37 s each on one H100.", "RPBE single point, with a search for lower electronic states, in the DFT code, 5 runs (138 to 139 atoms): 32 to 44 s each on one H200.", "RPBE single point, with a search for lower electronic states, in the DFT code (138 atoms): 28 s on one H100.", "r²SCAN relaxation, 5 runs (138 to 139 atoms): 17 to 37 s each on one H200.", "r²SCAN single point, with a search for lower electronic states, in the DFT code (138 atoms): 87 s on one H100."]}